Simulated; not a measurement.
{"formula": "TaFe4", "space_group": "I4/m", "property": "orbital make-up of the electronic states", "method": {"name": "r²SCAN, with Löwdin's projections of the states", "program": "our DFT code", "known_error": "In our tests on 61 crystals, our DFT code and VASP agreed within 0.05 eV on a centre and 1 point on a share nine times in ten, but another choice of orbitals often changes a share by 10 to 60% of itself, and typically moves a centre by 0.1 eV, or by 0.3 for an early metal's d and 0.7 for a metal's p."}, "notes": ["Our DFT code projects the states on free atoms' orbitals, made orthogonal by Löwdin's method, and our own script averages over energy, so counts and shares are approximate.", "A shell's centre is the mean energy of the middle 80% of its filled states, over all its element's atoms, and its marks are the means around their 10% and 90% points. Its count includes its share of the bonds, so a formally empty shell has one too.", "Energies are from the Fermi level, and states are counted down to −12 eV, or −17 for Ta 5d. A shell may have gaps between its marks, so its centre is a mean and needn't be a level. Weight in a distant band can pull a mark far out, and the centre too.", "Densities of states are of both spins, and are converged to about 5%, except beside narrow peaks and in dips. Those at the Fermi level are averaged over about 0.1 eV, so beside a steep edge they take in its tail.", "The rest of the states lies in shells that aren't named, such as most elements' outer s, or in no orbital, as between the atoms. Most metals' empty p shells aren't projected on, so their neighbours' counts and shares take in part of that weight.", "These states are calculated without spin–orbit coupling, which would split Ta 5d.", "The remaining notes are on the crystal's structure and ground state.", "r²SCAN puts the magnetic metals Cr, Fe and Co too low in energy beside many of their compounds, so one that has been made can seem unstable, most of all where that element is among its competing phases.", "r²SCAN can give a metal moments that are too large, or that the real one lacks, and can choose the wrong order."], "values": {"filled_shells": {"Ta 5d": {"electrons_per_atom": 4.2, "centre_eV": -2.74, "lower_mark_eV": -4.7, "upper_mark_eV": -0.7}, "Fe 3d": {"electrons_per_atom": 6.8, "centre_eV": -2.31, "lower_mark_eV": -4.3, "upper_mark_eV": -0.7}}, "states_at_the_fermi_level_per_eV_per_atom": 0.58, "mean_states_per_eV_per_atom_in_ranges_from_the_fermi_level": {"−1.5 to 0 eV": 1.32, "−0.3 to 0 eV": 0.8, "0 to 0.3 eV": 0.48, "0 to 1.5 eV": 0.52}, "shares_at_the_fermi_level_percent": {"Fe 3d": 62, "Ta 5d": 18, "the rest": 20}, "states_at_the_fermi_level_per_eV_per_atom_of_its_element": {"Ta 5d": 0.51, "Fe 3d": 0.45}}, "structure": {"cell": {"a": 6.508, "c": 3.013}, "sites": [["Ta", "2a", 0, 0, 0], ["Fe", "8h", 0.1892, 0.3963, 0]], "relaxed_in": "r²SCAN", "starting_structure": "a calculated one from the Alexandria database"}, "ground_state": {"method": "r²SCAN", "program": "our DFT code", "energy_above_hull_meV_per_atom": 43, "magnetic_order": "ferrimagnetic"}, "notes_on_the_results": {"notes": ["Within 1.5 eV of the Fermi level the density of states, per eV and atom and averaged over about 0.1 eV, is highest (1.75) at the lower end of that range. Within 1.5 eV of the Fermi level it is lowest (0.40) at +0.40 eV."]}, "run_times": {"this_property": ["Our DFT code, r²SCAN single point with density of states (5 atoms, 13×13×13 k-mesh, 24×24×24 k-mesh for the density of states, spin-polarised): 58 s on 16 vCPUs (AMD EPYC)."]}}